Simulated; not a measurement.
{"formula": "LaCuAl3", "space_group": "I-4m2", "property": "Bader charges", "method": {"name": "r²SCAN, with Bader's analysis of the density", "program": "our DFT code", "known_error": "In our tests on over 100 crystals, our DFT code's and VASP's mean charges of an element differed by 0.01 e in the median, and by about 0.3 e at most, in perchlorates, where our DFT code's match a calculation with all the electrons."}, "notes": ["Sites are numbered by element in the order of the structure's list, and are given only where an element's atoms differ by 0.05 e or more.", "A Bader charge is not an oxidation state: in a salt it's usually smaller, and in an alloy it also counts how the atoms share the space.", "Our own script averages the atoms' charges, and gives any maximum of the density on a bond between two like atoms of a non-metal or metalloid to those atoms.", "Electrons between the atoms, as in an electride, count as an atom's unless the density has a maximum there."], "caution": "The crystal's structure or ground state is in some doubt; see the notes after the results.", "structure": {"cell": {"a": 4.274, "c": 10.908}, "sites": [["La", "2a", 0, 0, 0], ["Cu", "2c", 0, 0.5, 0.25], ["Al", "2d", 0, 0.5, 0.75], ["Al", "4e", 0, 0, 0.3804]], "relaxed_in": "r²SCAN", "starting_structure": "a guess, made by putting other elements into another crystal's structure, and relaxing or resizing it with learned potentials"}, "values": {"mean_charges_e": {"La": 1.37, "Cu": -1.11, "Al": -0.09}, "charges_of_unlike_sites_e": {"Al1": 0.01, "Al2": -0.14}, "mean_basin_volumes_Å3": {"La": 23.2, "Cu": 21.0, "Al": 18.5}}, "ground_state": {"method": "r²SCAN", "program": "our DFT code", "energy_above_hull_meV_per_atom": 83, "magnetic_order": "none"}, "notes_on_the_results": {"notes": ["The remaining notes are on the crystal's structure and ground state.", "The crystal lies 83 meV per atom above another structure of this formula, one from the Materials Project in space group I4mm."]}, "run_times": {"this_property": ["Our DFT code, r²SCAN single point with Bader charges (5 atoms, 864 k-points): 26 s on 4 vCPUs (Intel Xeon)."]}}